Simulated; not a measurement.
{"formula": "PbVF5", "space_group": "I4/m", "property": "relaxed structure and formation energy", "method": {"name": "r²SCAN+U (U = 1 eV on V)", "program": "dft", "known_error": "On oxides and halides with a U in our tests, it missed measured formation enthalpies by 0.03 eV per atom and volumes by 1% on average. Its competing phases and elements may have used any of our builds. Put on one zero, their energies agreed within 0.13 meV per atom in nine of ten, but about one magnetic run in fifty ended in another state."}, "notes": ["A learned potential took the relaxation's first steps, and DFT finished it. No distortion of lower symmetry was looked for, except any that an order of spins or orbitals brings, so the crystal may be unstable against one.", "The values with spin–orbit coupling rest on a further run, with no atom moved and the spins started along c. All the others leave it out. In our tests on four compounds of Pb, formation energies lay 0.12 eV per atom below measured enthalpies on average without the coupling, and 0.03 below with it.", "The hull is built from a list of measured and predicted phases of these elements, in the same method. Most of those were relaxed by a learned potential and then loosely by DFT, which in a few left the potential's cell as it was.", "The energies of the metals with a U, and of O₂, F₂ and Cl₂, each have a shift that is fitted to measured formation enthalpies.", "In our tests on fluorides of Cr and Co, the method favoured the metal's higher valence by about 0.2 eV per metal atom, which bears on the energy above the hull.", "A label such as Pb1 counts that element's sites, in the structure's order.", "The formation energy is relative to fcc Pb, V's fitted energy and F₂'s fitted energy.", "In our tests on five chlorides and bromides, the gap in r²SCAN with a U was up to 1.5 eV too narrow. We have tested no fluoride, whose gap may be several eV too narrow.", "r²SCAN+U can choose the wrong magnetic order, or give one to a crystal that really has none."], "caution": "Some of these results are doubtful; see the notes after them.", "values": {"formation_energy_eV_per_atom": -2.927, "energy_above_hull_meV_per_atom": 17, "band_gap_eV": 1.04, "gap_is_direct": true, "least_direct_gap_eV": 1.04, "density_g_per_cm3": 5.87, "volume_Å3_per_atom": 14.26, "magnetic_order": "ferrimagnetic", "kind_of_order_is_decided_in_this_method": false, "net_moment_μB_per_formula_unit": 0.5, "formation_energy_with_spin_orbit_eV_per_atom": -2.87, "band_gap_with_spin_orbit_eV": 1.0, "dimensions_of_bonding": 3, "is_polar": false, "nearest_neighbours_Å": {"V–F": 1.87, "Pb–F": 2.34}, "neighbours": {"Pb1": "8 F at 2.34 to 2.71 Å", "Pb2": "6 F at 2.41 to 2.63 Å [1 more F at 2.96 Å]", "V1 and V2": "6 F at 1.87 to 1.97 Å [VF₆ octahedron, angles 80 to 100°]", "V3": "6 F at 1.90 to 2.01 Å [VF₆ octahedron, angles 85 to 95°]", "F1, F2 and F3": "2 V at 1.87 to 1.89 Å (180° apart)", "F4": "1 V at 1.93 Å and 1 Pb at 2.34 Å (V–F–Pb 148°)", "F5": "2 V at 1.97 and 1.98 Å (132° apart) and 1 Pb at 2.63 Å", "F6, F7 and F8": "1 V at 1.91 to 2.01 Å and 2 Pb at 2.41 to 2.71 Å", "F9": "1 V at 1.90 Å and 1 Pb at 2.63 Å (V–F–Pb 145°)"}, "shortest_distances_of_other_pairs_Å": {"Pb–V": 3.56, "V–V": 3.6}, "lowest_mixture_of_other_formulas": [{"formula": "Pb5V3F19", "space_group": "Cm", "share_of_atoms": 0.771, "formation_energy_eV_per_atom": -2.87, "structure_is_from": "the Materials Project"}, {"formula": "VF3", "space_group": "R-3c", "share_of_atoms": 0.229, "formation_energy_eV_per_atom": -3.192}], "energy_above_that_mixture_meV_per_atom": 17}, "structure": {"cell": {"a": 14.566, "c": 7.528}, "sites": [["Pb", "8h", 0.0495, 0.2228, 0], ["Pb", "8h", 0.2616, 0.4179, 0], ["V", "4c", 0, 0.5, 0], ["V", "4e", 0, 0, 0.2515], ["V", "8h", 0.1847, 0.6643, 0], ["F", "2a", 0, 0, 0], ["F", "2b", 0, 0, 0.5], ["F", "4d", 0, 0.5, 0.25], ["F", "8h", 0.0611, 0.3828, 0], ["F", "8h", 0.1288, 0.5401, 0], ["F", "8h", 0.2186, 0.2581, 0], ["F", "16i", 0.0411, 0.8752, 0.2459], ["F", "16i", 0.0961, 0.7059, 0.1751], ["F", "16i", 0.1164, 0.2349, 0.3234]], "relaxed_in": "r²SCAN+U (U = 1 eV on V)", "before_relaxation": {"source": "a calculated one from the Materials Cloud three-dimensional crystals database, as copied in the data set Massive Atomic Diversity", "space_group": "I4/m", "cell": {"a": 14.587, "c": 7.439}, "sites": [["Pb", "8h", 0.0482, 0.2256, 0], ["Pb", "8h", 0.2554, 0.4179, 0], ["V", "4c", 0, 0.5, 0], ["V", "4e", 0, 0, 0.2523], ["V", "8h", 0.1838, 0.6636, 0], ["F", "2a", 0, 0, 0], ["F", "2b", 0, 0, 0.5], ["F", "4d", 0, 0.5, 0.25], ["F", "8h", 0.0701, 0.3836, 0], ["F", "8h", 0.1255, 0.5435, 0], ["F", "8h", 0.2221, 0.2559, 0], ["F", "16i", 0.0398, 0.8751, 0.2467], ["F", "16i", 0.0952, 0.7061, 0.175], ["F", "16i", 0.1146, 0.2389, 0.3206]]}}, "notes_on_the_results": {"notes": ["Through its 8 F, Pb1 shares edges with 2 Pb and 1 V, and corners with 1 Pb and 6 V. Through its 6 F, Pb2 shares edges with 2 Pb, and corners with 1 Pb (Pb–F–Pb 117°) and 7 V. Through its 6 F, V1 shares corners with 4 Pb and 4 V (V–F–V 132 to 180°). Through its 6 F, V2 shares corners with 8 Pb and 2 V (V–F–V 180°). Through its 6 F, V3 shares an edge with 1 Pb, and corners with 7 Pb and 1 V (V–F–V 132°).", "No other structure of this formula was found to lie lower.", "The magnetic order is undecided, since the lowest states are too close to rank with confidence.", "Occupations of the d shells' natural orbitals, out of 1 for each spin, with U = 1 eV on V: V1, majority 0.99, 0.97, 0.22, 0.17, 0.14 and minority 0.18, 0.17, 0.09, 0.07, 0.06; V2, majority 0.99 × 2, 0.23, 0.18, 0.12 and minority 0.19, 0.17, 0.09, 0.08 × 2; V3, majority 0.99 × 2, 0.23, 0.17, 0.12 and minority 0.19, 0.16, 0.09, 0.07 × 2.", "The electrons with a U may settle in several states, and this is the lowest that a search found in this cell.", "The band gap is direct, at the zone-boundary point k = (0.5, 0.5, 0.5). Both edges of the gap belong to the minority spin. The valence bands are as high at a point near k = (0, 0, 0.49), to within 0.01 eV. Here k is in the reciprocal axes of the conventional cell."]}, "run_times": {"relaxation_and_ground_state": ["The learned potential PET-OMat, first guess at the structure, which DFT may not use (56 atoms): 12 s on 4 vCPUs (AMD EPYC).", "r²SCAN+U single point, 41 runs: from 41 s (56 atoms, 24 k-points, light settings) to 16 min (112 atoms, 12 k-points, spin-polarised, light settings) on 4 vCPUs, summing to 2.8 h.", "r²SCAN+U single point, 5 runs (spin-polarised, light settings): from 26 s (56 atoms, 24 k-points) to 59 s (112 atoms, 12 k-points) on 16 vCPUs, summing to 3.2 min.", "r²SCAN+U single point, 2 runs (112 atoms, 12 k-points, spin-polarised, light settings): 5 to 7 s each on one H100 GPU.", "r²SCAN+U search for the lowest filling of the orbitals (56 atoms, 3 k-points, spin-polarised, light settings): 15 min on 16 vCPUs (Intel Xeon).", "r²SCAN+U search for the lowest filling of the orbitals (56 atoms, 3 k-points, spin-polarised, light settings): 86 s on 4 vCPUs (AMD EPYC 9R45).", "r²SCAN+U relaxation, 3 runs (spin-polarised): from 46 s (56 atoms, 45 k-points, 2 steps) to 6.4 min (56 atoms, 24 k-points, 11 steps) on 16 vCPUs (AMD EPYC), summing to 10 min.", "r²SCAN+U relaxation, 2 runs (56 atoms, 48 k-points, spin-polarised): 6 s (2 steps) and 10 s (6 steps) on one H100 GPU.", "r²SCAN+U single point with band energies (56 atoms, 48 k-points, bands at 39 k-points, spin-polarised): 7 s on one H100 GPU.", "r²SCAN+U single point with band energies (56 atoms, 48 k-points, bands at 26 k-points, spin-polarised): 1.7 min on 16 vCPUs (AMD EPYC).", "r²SCAN+U single point with band energies (56 atoms, 3×3×3 k-mesh, bands at 14 k-points, spin-polarised): 3.1 min on 4 vCPUs (Intel Xeon 6975P-C).", "r²SCAN+U+SOC single point with band energies (56 atoms, 3×3×3 k-mesh, bands at 14 k-points): 3.4 min on 16 vCPUs (AMD EPYC).", "Together these used 20 vCPU-hours and 35 s of an H100."]}}